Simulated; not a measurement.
{"formula": "La3CuAu", "space_group": "Cmcm", "property": "orbital make-up of the electronic states", "method": {"name": "r²SCAN, with Löwdin's projections of the states", "program": "our DFT code", "known_error": "In our tests on 61 crystals, our DFT code and VASP agreed within 0.05 eV on a centre and 1 point on a share nine times in ten, but another choice of orbitals often changes a share by 10 to 60% of itself, and typically moves a centre by 0.1 eV, or by 0.3 for an early metal's d and 0.7 for a metal's p."}, "notes": ["Our DFT code projects the states on free atoms' orbitals, made orthogonal by Löwdin's method, and our own script averages over energy, so counts and shares are approximate.", "A shell's centre is the mean energy of the middle 80% of its filled states, over all its element's atoms, and its marks are the means around their 10% and 90% points. Its count includes its share of the bonds, so a formally empty shell has one too.", "Energies are from the Fermi level, and states are counted down to −12 eV, or −17 for La 5d. A shell may have gaps between its marks, so its centre is a mean and needn't be a level. Weight in a distant band can pull a mark far out, and the centre too.", "Densities of states are of both spins, and are converged to about 5%, except beside narrow peaks and in dips. Those at the Fermi level are averaged over about 0.1 eV, so beside a steep edge they take in its tail.", "The rest of the states lies in shells that aren't named, such as most elements' outer s, or in no orbital, as between the atoms. Most metals' empty p shells aren't projected on, so their neighbours' counts and shares take in part of that weight.", "The d shell of La is wide enough to take in part of the neighbours' states, so its weight in the filled states and at the Fermi level can be too high.", "The f shell of La is empty in the free atom, so its count is mixed in from other states, and its weight in the filled states and at the Fermi level depends much on the projection.", "These states are calculated without spin–orbit coupling, which would split Au 5d.", "The remaining notes are on the crystal's structure and ground state.", "r²SCAN can give a metal moments that are too large, or that the real one lacks, and can choose the wrong order."], "values": {"filled_shells": {"La 5d": {"electrons_per_atom": 2.3, "centre_eV": -1.6, "lower_mark_eV": -4.6, "upper_mark_eV": -0.2}, "La 4f": {"electrons_per_atom": 0.2, "centre_eV": -1.36, "lower_mark_eV": -4.6, "upper_mark_eV": -0.1}, "Cu 3d": {"electrons_per_atom": 9.7, "centre_eV": -2.89, "lower_mark_eV": -3.0, "upper_mark_eV": -2.7}, "Au 5d": {"electrons_per_atom": 9.5, "centre_eV": -4.98, "lower_mark_eV": -5.1, "upper_mark_eV": -4.6}}, "states_at_the_fermi_level_per_eV_per_atom": 0.86, "mean_states_per_eV_per_atom_in_ranges_from_the_fermi_level": {"−1.5 to 0 eV": 0.82, "−0.3 to 0 eV": 0.85, "0 to 0.3 eV": 0.77, "0 to 1.5 eV": 1.28}, "shares_at_the_fermi_level_percent": {"La 5d": 69, "La 4f": 8, "Au 5d": 2, "Cu 3d": 2, "the rest": 19}, "states_at_the_fermi_level_per_eV_per_atom_of_its_element": {"La 5d": 0.99, "La 4f": 0.11, "Cu 3d": 0.1, "Au 5d": 0.1}}, "structure": {"cell": {"a": 5.309, "b": 20.107, "c": 5.318}, "sites": [["La", "4c", 0, 0.0692, 0.25], ["La", "4c", 0, 0.2492, 0.25], ["La", "4c", 0, 0.4288, 0.25], ["Cu", "4c", 0, 0.8467, 0.25], ["Au", "4c", 0, 0.6583, 0.25]], "relaxed_in": "r²SCAN", "starting_structure": "a calculated one from the Alexandria database"}, "ground_state": {"method": "r²SCAN", "program": "our DFT code", "energy_above_hull_meV_per_atom": 64, "magnetic_order": "antiferromagnetic"}, "notes_on_the_results": {"notes": ["Within 1.5 eV of the Fermi level the density of states, per eV and atom and averaged over about 0.1 eV, is highest (2.47) at the upper end of that range. Within 1.5 eV of the Fermi level it is lowest (0.53) at the lower end of that range."]}, "run_times": {"this_property": ["Our DFT code, r²SCAN single point with density of states (20 atoms, 147 k-points, 676-point k-mesh for the density of states, spin-polarised): 9.6 min on 16 vCPUs (AMD EPYC)."]}}